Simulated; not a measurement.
{"formula": "MgMn3I8", "space_group": "R-3m", "property": "relaxed structure and formation energy", "method": {"name": "r²SCAN+U+rVV10 (U = 1.7 eV on Mn)", "program": "our DFT code", "known_error": "On oxides and halides with a U in our tests, it missed measured formation enthalpies by 0.03 eV per atom and volumes by 2% on average. Its competing phases and elements may have used any of our builds. Put on one zero, their energies agreed within 0.13 meV per atom in nine of ten, but about one magnetic run in fifty ended in another state."}, "notes": ["A learned potential took the relaxation's first steps, and DFT finished it. No distortion of lower symmetry was looked for, except any that an order of spins or orbitals brings, so the crystal may be unstable against one.", "The values with spin–orbit coupling rest on a further run, with no atom moved and the spins started along c. All the others leave it out. In our tests on six compounds, our DFT code and VASP differed by 0.01 eV per atom on average in the coupling's effect on the formation energy.", "The hull is built from a list of measured and predicted phases of these elements, in the same method. Most of those were relaxed by a learned potential and then loosely by DFT, which in a few left the potential's cell as it was.", "The energies of the metals with a U, and of O₂, F₂ and Cl₂, each have a shift that is fitted to measured formation enthalpies.", "A label such as I1 counts that element's sites, in the structure's order.", "The formation energy is relative to hcp Mg, Mn's fitted energy and solid I₂.", "Its gap is called direct or indirect in the zone of the magnetic cell, which is twice as large as the crystal's primitive cell and folds its bands.", "In our tests on five chlorides and bromides, the gap in r²SCAN with a U was up to 1.5 eV too narrow.", "With spin–orbit coupling a gap in r²SCAN+U+rVV10 is usually too narrow, so it needn't be nearer the real one than the gap without.", "r²SCAN+U+rVV10 can choose the wrong magnetic order, or give one to a crystal that really has none."], "caution": "Some of these results are doubtful; see the notes after them.", "values": {"formation_energy_eV_per_atom": -0.941, "energy_above_hull_meV_per_atom": 0, "band_gap_eV": 2.95, "gap_is_direct": true, "least_direct_gap_eV": 2.95, "density_g_per_cm3": 4.89, "volume_Å3_per_atom": 34.09, "magnetic_order": "antiferromagnetic", "kind_of_order_is_decided_in_this_method": true, "net_moment_μB_per_formula_unit": 0.0, "formation_energy_with_spin_orbit_eV_per_atom": -0.923, "band_gap_with_spin_orbit_eV": 2.67, "dimensions_of_bonding": 2, "is_polar": false, "nearest_neighbours_Å": {"Mg–I": 2.92, "Mn–I": 2.92}, "neighbours": {"Mg": "6 I at 2.92 Å [MgI₆ octahedron]", "Mn": "6 I at 2.92 Å [MnI₆ octahedron]", "I1": "3 Mn at 2.92 Å", "I2": "2 Mn at 2.92 Å and 1 Mg at 2.92 Å"}, "lowest_mixture_of_other_formulas": [{"formula": "MnI2", "space_group": "P-3m1", "share_of_atoms": 0.7, "formation_energy_eV_per_atom": -0.848, "structure_is_from": "the Materials Project"}, {"formula": "Mg5MnI12", "space_group": "C2/m", "share_of_atoms": 0.3, "formation_energy_eV_per_atom": -1.16, "structure_is_from": "Alexandria"}], "energy_above_that_mixture_meV_per_atom": 0}, "structure": {"cell": {"a": 8.292, "c": 20.612}, "sites": [["Mg", "3a", 0, 0, 0], ["Mn", "9e", 0.5, 0, 0], ["I", "6c", 0, 0, 0.2525], ["I", "18h", 0.1666, 0.8334, 0.5857]], "relaxed_in": "r²SCAN+U+rVV10 (U = 1.7 eV on Mn)", "before_relaxation": {"source": "a calculated one from the Alexandria database", "space_group": "C2/m", "cell": {"a": 14.442, "b": 8.337, "c": 9.106, "beta": 122.62}, "sites": [["Mg", "2a", 0, 0, 0], ["Mn", "2b", 0, 0.5, 0], ["Mn", "4e", 0.25, 0.25, 0], ["I", "4i", 0.2416, 0, 0.2166], ["I", "4i", 0.2604, 0, 0.7852], ["I", "8j", 0.0103, 0.2516, 0.7834]]}}, "notes_on_the_results": {"notes": ["The crystal's relaxation began in space group C2/m with 12 atoms in the primitive cell, and ended within 0.03 Å of the higher symmetry of space group R-3m.", "Through its 6 I, Mg shares edges with 6 Mn. Through its 6 I, Mn shares edges with 2 Mg and 4 Mn.", "The strongest bonds, judged by their lengths, form layers, and the shortest contact between those is I–I at 4.27 Å.", "Another structure of this formula, one from Alexandria in space group C2/m, is level with the crystal, and has nearly the same volume.", "Occupations of the d shells' natural orbitals, out of 1 for each spin, with U = 1.7 eV on Mn: Mn, majority 1.00 × 5 and minority 0.11 × 2, 0.02 × 3.", "Its band edges weren't searched for again with spin–orbit coupling, so its gap with that may be too wide."]}, "run_times": {"relaxation_and_ground_state": ["The learned potential PET-OMat, first guess at the structure, which DFT may not use (12 atoms): 6 s on 4 vCPUs (AMD EPYC).", "Our DFT code, r²SCAN+U+rVV10 single point, 3 runs (12 atoms, spin-polarised): from 20 s (24 k-points, light settings) to 26 s (3×3×3 k-mesh) on 4 vCPUs (Intel Xeon), summing to 69 s.", "Our DFT code, r²SCAN+U+rVV10 single point, 10 runs (spin-polarised, light settings): from 8 s (24 atoms, 15 k-points) to 27 s (12 atoms, 72 k-points) on 16 vCPUs, summing to 2.8 min.", "Our DFT code, r²SCAN+U+rVV10 relaxation, 6 runs (spin-polarised): from 24 s (12 atoms, 3×3×3 k-mesh, 8 steps) to 50 s (24 atoms, 60 k-points, 2 steps) on 16 vCPUs (Intel Xeon), summing to 3.5 min.", "Our DFT code, r²SCAN+U+rVV10 single point with band energies, 3 runs (24 atoms, spin-polarised): from 13 s (15 k-points, bands at 8 k-points) to 2.0 min (60 k-points, bands at 42 k-points) on 16 vCPUs, summing to 3.5 min.", "Our DFT code, r²SCAN+U+rVV10+SOC single point with band energies (24 atoms, 15 k-points, bands at 8 k-points): 43 s on 16 vCPUs (AMD EPYC).", "Together these used 2.9 vCPU-hours."]}}